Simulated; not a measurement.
{"material": "Pb on 6H-SiC(000-1)", "family": "contacts to silicon carbide", "design": {"semiconductor": "6H-SiC", "face": "(000-1)", "contact": "Pb"}, "name": "Pb on 6H-SiC(000-1)", "semiconductor": "6H-SiC", "semiconductor_face": "(000-1)", "contact": "Pb", "contact_structure": "fcc", "contact_space_group": "Fm-3m", "spin": "none, so any magnetic order is left out", "terminating_element": null, "segregated_element": null, "method": "Periodic cells of alternating semiconductor and contact, each with two interfaces and its own orientation of the contact, which takes the strain. The learned potential PET-MAD chose each cell's endings and arrangement. Our DFT code then relaxed all but the semiconductor's middle in r²SCAN (PAW, 480 eV). A barrier joins r²SCAN's Fermi level to the bulk's HSE06 band edges through the electrostatic potential in that middle, with spin–orbit coupling in the valence edge. It is the named face's, and the interface energy is the mean of that face's and the opposite one's. The interface energy is against the bulk semiconductor and the strained contact, whose strain energy is the learned potential's, at the chemical potentials given, which are in the middle of any range that is left free, and against the pure element for any added atoms. That with no reservoir has each cell at the potentials that favour it least, of those that the two crystals allow. A relaxation has settled once its forces are under 0.12 eV/Å and the next step promises under 0.03 eV, or once they are under 0.35 eV/Å and two steps have gained under 0.03 eV.", "check_against_measurements": {"summary": "This method failed its comparison with measurements on such contacts. Against 8 published barriers of cleanly laid or reacted contacts on bare 6H-SiC, it was 0.39 eV off (root mean square), and 0.18 eV too high on average. Seven more, on oxygen-covered 3C-SiC, were 0.71 eV too low. Over all 15, the difference between two contacts was 0.51 eV off, which is worse than the 0.41 eV of predicting none, and had the right sign in only 12 of 23 pairs that differ by 0.2 eV or more. Most compounds, and interface energies, are unchecked. The calculated gaps are 0.11 to 0.14 eV under the measured ones in Hara's thesis (Kyoto University). So these values are this method's, and aren't known to be a real contact's.", "properties": {}}, "notes": ["with one cell, the barrier is that of the arrangement found, and another search could give a different one", "on this polar face the barrier is rough, as the potential's slope in the semiconductor's middle is followed in a straight line to the face", "every interface is clean and at 0 K; the search lets the outer 3 to 4 Å of each crystal mix, which for a reactive metal can take up most or all of the contact, as that may be only 11 Å thick", "the search is short and can miss the lowest arrangement, and the barriers have no image lowering or band bending", "the k-mesh is shifted to leave out the zone's centre, so states at a band's very edge aren't sampled; a negative barrier means that the Fermi level lies in the band, and its size is rough", "VASP supplied the band edges' small steps from the k-mesh to the true extrema, and the spin–orbit shift", "the search could add or remove outer atoms, so the element that meets the contact needn't be the one that usually ends this face"], "caution": "Some of these results are doubtful; see the notes after them.", "electron_barrier_eV": 2.5, "hole_barrier_eV": 0.4, "hse06_band_gap_eV": 2.91, "interface_energy_J_per_m2": 2.08, "interface_energy_with_no_reservoir_J_per_m2": 2.08, "values_are": "means over the cells", "cells_without_a_result": 0, "barrier_standard_error_eV": 0.27, "barrier_standard_error_is": "from the 0.27 eV by which such a contact's cells usually scatter", "chemical_potentials_against_the_elements_eV": {"Si": -0.36, "C": -0.36, "Pb": 0.0}, "cells": [{"contact_face": "(111)", "contact_strains_percent": [0.5, 0.5], "area_angstrom2": 32.8, "formula": "C32Pb15Si32", "electron_barrier_eV": 2.5, "hole_barrier_eV": 0.4, "interface_energy_J_per_m2": 2.08, "rough_electron_barrier_at_the_opposite_face_eV": 0.88, "k_mesh": [6, 6, 1], "largest_force_eV_per_angstrom": 0.059, "relaxation_settled": true, "thickest_mixed_layer_angstrom": 0.0, "contact_atoms": 15, "contact_atoms_over_3.6_angstrom_from_the_semiconductors": 9, "structure_from_the_learned_potential": {"lattice_angstrom": [[6.153, 0.0, 0.0], [3.077, 5.329, 0.0], [1.272, 2.925, 35.219]], "species": ["Pb", "Pb", "Pb", "Pb", "Pb", "Pb", "Si", "Si", "Si", "Si", "C", "C", "C", "C", "Si", "Si", "Si", "Si", "C", "C", "C", "C", "Si", "Si", "Si", "Si", "C", "C", "C", "C", "Si", "Si", "Si", "Si", "C", "C", "C", "C", "Si", "Si", "Si", "Si", "C", "C", "C", "C", "Si", "Si", "Si", "Si", "C", "C", "C", "C", "Si", "Si", "Si", "Si", "C", "C", "C", "C", "Si", "Si", "Si", "Si", "C", "C", "C", "C", "Pb", "Pb", "Pb", "Pb", "Pb", "Pb", "Pb", "Pb", "Pb"], "cartesian_positions_angstrom": [[5.626, 3.288, -16.174], [2.535, 1.51, -16.243], [8.745, 5.093, -16.089], [7.166, 4.132, -13.179], [3.761, 2.164, -13.123], [0.83, 0.474, -12.95], [7.674, 4.433, -10.41], [3.098, 1.79, -10.391], [4.595, 4.467, -10.402], [6.166, 1.747, -10.404], [6.131, 3.542, -9.796], [4.622, 0.876, -9.764], [3.068, 3.568, -9.764], [1.563, 0.905, -9.736], [6.146, 3.55, -7.883], [4.619, 0.886, -7.87], [3.075, 3.56, -7.87], [1.545, 0.893, -7.856], [4.612, 2.663, -7.259], [6.158, 5.324, -7.256], [7.689, 2.672, -7.256], [0.005, 0.004, -7.25], [0.002, 0.001, -5.349], [1.538, 2.668, -5.352], [6.156, 5.327, -5.352], [4.616, 2.665, -5.353], [4.616, 0.889, -4.725], [6.153, 3.552, -4.724], [1.541, 0.89, -4.726], [3.077, 3.553, -4.725], [4.615, 0.888, -2.831], [6.153, 3.553, -2.831], [1.538, 0.888, -2.831], [3.077, 3.553, -2.831], [3.077, 1.776, -2.204], [4.615, 4.441, -2.204], [6.153, 1.776, -2.204], [7.692, 4.441, -2.204], [3.077, 1.776, -0.317], [4.615, 4.441, -0.317], [6.153, 1.776, -0.317], [7.692, 4.441, -0.317], [0.0, 0.0, 0.307], [1.538, 2.664, 0.307], [6.153, 5.329, 0.307], [4.615, 2.664, 0.307], [0.0, 0.0, 2.2], [1.538, 2.664, 2.2], [6.153, 5.329, 2.2], [4.615, 2.664, 2.2], [3.077, 1.776, 2.831], [4.615, 4.441, 2.831], [6.153, 1.776, 2.831], [7.692, 4.441, 2.831], [3.071, 1.779, 4.738], [4.619, 4.436, 4.728], [6.149, 1.764, 4.73], [7.698, 4.446, 4.732], [4.603, 0.893, 5.368], [6.166, 3.542, 5.315], [1.534, 0.878, 5.347], [3.081, 3.559, 5.347], [1.532, 0.866, 7.278], [4.587, 0.899, 7.323], [6.184, 3.529, 7.214], [3.088, 3.562, 7.279], [4.64, 2.701, 7.843], [6.131, 0.009, 7.846], [6.131, 5.282, 7.84], [1.566, 2.643, 7.817], [5.584, 0.322, 10.193], [1.992, 2.401, 10.164], [5.293, 4.053, 9.918], [3.7, 4.856, 13.436], [6.729, 3.114, 13.341], [3.694, 1.32, 13.327], [5.7, 1.193, 16.18], [2.619, 2.924, 16.124], [5.723, 4.735, 16.173]]}, "structure_relaxed_in_r2scan": {"lattice_angstrom": [[6.153, 0.0, 0.0], [3.077, 5.329, 0.0], [1.236, 2.949, 35.123]], "species": ["Pb", "Pb", "Pb", "Pb", "Pb", "Pb", "Si", "Si", "Si", "Si", "C", "C", "C", "C", "Si", "Si", "Si", "Si", "C", "C", "C", "C", "Si", "Si", "Si", "Si", "C", "C", "C", "C", "Si", "Si", "Si", "Si", "C", "C", "C", "C", "Si", "Si", "Si", "Si", "C", "C", "C", "C", "Si", "Si", "Si", "Si", "C", "C", "C", "C", "Si", "Si", "Si", "Si", "C", "C", "C", "C", "Si", "Si", "Si", "Si", "C", "C", "C", "C", "Pb", "Pb", "Pb", "Pb", "Pb", "Pb", "Pb", "Pb", "Pb"], "cartesian_positions_angstrom": [[5.649, 3.311, -16.151], [2.586, 1.53, -16.123], [8.763, 5.092, -15.933], [7.173, 4.157, -13.147], [3.687, 2.141, -13.09], [0.823, 0.451, -12.902], [7.673, 4.43, -10.403], [3.097, 1.79, -10.387], [4.593, 4.466, -10.414], [6.162, 1.746, -10.412], [6.127, 3.538, -9.81], [4.62, 0.874, -9.777], [3.067, 3.568, -9.776], [1.561, 0.904, -9.749], [6.141, 3.547, -7.887], [4.618, 0.882, -7.874], [3.072, 3.562, -7.874], [1.548, 0.897, -7.863], [4.607, 2.662, -7.263], [6.156, 5.322, -7.259], [7.686, 2.674, -7.258], [0.006, 0.006, -7.253], [0.002, 0.002, -5.352], [1.536, 2.668, -5.354], [6.155, 5.326, -5.354], [4.613, 2.664, -5.355], [4.615, 0.888, -4.73], [6.151, 3.552, -4.728], [1.541, 0.89, -4.73], [3.076, 3.554, -4.729], [4.615, 0.888, -2.831], [6.153, 3.553, -2.831], [1.538, 0.888, -2.831], [3.077, 3.553, -2.831], [3.077, 1.776, -2.204], [4.615, 4.441, -2.204], [6.153, 1.776, -2.204], [7.692, 4.441, -2.204], [3.077, 1.776, -0.317], [4.615, 4.441, -0.317], [6.153, 1.776, -0.317], [7.692, 4.441, -0.317], [0.0, 0.0, 0.307], [1.538, 2.664, 0.307], [6.153, 5.329, 0.307], [4.615, 2.664, 0.307], [0.0, 0.0, 2.2], [1.538, 2.664, 2.2], [6.153, 5.329, 2.2], [4.615, 2.664, 2.2], [3.077, 1.776, 2.831], [4.615, 4.441, 2.831], [6.153, 1.776, 2.831], [7.692, 4.441, 2.831], [3.07, 1.779, 4.734], [4.617, 4.438, 4.724], [6.148, 1.766, 4.728], [7.697, 4.449, 4.728], [4.599, 0.896, 5.371], [6.166, 3.544, 5.315], [1.532, 0.88, 5.349], [3.079, 3.56, 5.349], [1.534, 0.867, 7.263], [4.584, 0.905, 7.307], [6.178, 3.537, 7.197], [3.091, 3.565, 7.264], [4.637, 2.705, 7.844], [6.127, 0.014, 7.84], [6.129, 5.286, 7.844], [1.565, 2.648, 7.808], [5.654, 0.274, 10.163], [1.986, 2.392, 10.121], [5.335, 4.03, 9.889], [3.733, 4.874, 13.368], [6.739, 3.144, 13.294], [3.691, 1.336, 13.352], [5.719, 1.181, 16.094], [2.622, 2.922, 16.08], [5.725, 4.712, 16.124]]}}], "notes_on_the_results": {"notes": ["at hole barriers under 0.48 eV the Fermi level is inside r²SCAN's own valence band, whose holes may hold the barrier up"]}, "run_times": ["structure search with the learned potential PET-MAD (79 atoms): 538 s on 16 vCPUs (AMD EPYC).", "r²SCAN relaxation in our DFT code (79 atoms): 64 s on 16 vCPUs (AMD EPYC).", "r²SCAN single point in our DFT code (79 atoms): 161 s on 16 vCPUs (AMD EPYC)."]}